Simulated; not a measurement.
{"formula": "Ca6RuTe2", "space_group": "P-62m", "property": "a calculation that gave no result", "of": {"calculation": "magnetocrystalline anisotropy", "settings": {"functional": "r2SCAN", "self-consistent": false}}, "method": {"name": "magnetocrystalline anisotropy, for the crystal as relaxed in r²SCAN+rVV10", "program": "dft"}, "caution": "The crystal's structure or ground state is in some doubt; see the notes after the results.", "structure": {"cell": {"a": 8.308, "c": 4.431}, "sites": [["Ca", "3f", 0.3942, 0, 0], ["Ca", "3g", 0.7649, 0, 0.5], ["Ru", "1a", 0, 0, 0], ["Te", "2d", "1/3", "2/3", 0.5]], "relaxed_in": "r²SCAN+rVV10", "starting_structure": "a calculated one from the Alexandria database"}, "ground_state": {"method": "r²SCAN+rVV10", "program": "dft", "energy_above_hull_meV_per_atom": 118, "magnetic_order": "ferromagnetic", "kind_of_order_is_decided_in_this_method": false}, "notes_on_the_results": {"notes": ["The anisotropy is not settled, since the spins' response to spin–orbit coupling could not be solved.", "The remaining notes are on the crystal's structure and ground state.", "The magnetic order is undecided, since the lowest states are too close to rank with confidence. DFT often gives a metal weak moments that the real one lacks, so this one's may not be real."]}, "run_times": {"this_calculation": ["r²SCAN single point with force-theorem magnetic anisotropy, stopped by an error (9 atoms, 225 k-points, spin-polarised): 1.8 min on 16 vCPUs (Intel Xeon)."]}}